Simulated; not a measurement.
{"formula": "Cs2AgAcCl6", "space_group": "Fm-3m", "property": "relaxed structure and formation energy", "method": {"name": "r²SCAN+rVV10", "program": "dft", "known_error": "On compounds with a large volume per atom in our tests, it missed measured formation enthalpies by 0.06 eV per atom and volumes by 1.7% on average."}, "notes": ["A learned potential took the relaxation's first steps, and DFT finished it. No distortion of lower symmetry was looked for, except any that an order of spins or orbitals brings, so the crystal may be unstable against one.", "The values with spin–orbit coupling rest on a further run, with no atom moved. All the others leave it out.", "The hull is built from a list of measured and predicted phases of these elements, in the same method. Most of those were relaxed by a learned potential and then loosely by DFT, which in a few left the potential's cell as it was.", "In our tests the cohesive energies of 22 transition metals missed by 0.4 eV per atom on average, and a compound carries its elements' errors in proportion.", "The formation energy is relative to bcc Cs, fcc Ag, fcc Ac and Cl₂ molecules.", "Our list of phases has no other structure of this formula, so none was compared.", "Actinium has no stable isotope, so this crystal is radioactive.", "r²SCAN+rVV10 puts Cu's and Ag's filled d levels too high, so such a compound's gap is typically 1 to 2 eV too narrow, and can close."], "values": {"formation_energy_eV_per_atom": -2.216, "energy_above_hull_meV_per_atom": 62, "cohesive_energy_eV_per_atom": 3.86, "band_gap_eV": 3.9, "gap_is_direct": false, "least_direct_gap_eV": 4.4, "density_g_per_cm3": 4.0, "volume_Å3_per_atom": 33.73, "magnetic_order": "none", "formation_energy_with_spin_orbit_eV_per_atom": -2.214, "band_gap_with_spin_orbit_eV": 3.81, "least_direct_gap_with_spin_orbit_eV": 4.35, "dimensions_of_bonding": 3, "is_polar": false, "nearest_neighbours_Å": {"Ag–Cl": 2.69, "Ac–Cl": 2.84, "Cs–Cl": 3.91}, "neighbours": {"Cs": "12 Cl at 3.91 Å [CsCl₁₂ cuboctahedron]", "Ag": "6 Cl at 2.69 Å [AgCl₆ octahedron]", "Ac": "6 Cl at 2.84 Å [AcCl₆ octahedron]", "Cl": "1 Ag at 2.69 Å, 1 Ac at 2.84 Å and 4 Cs at 3.91 Å"}, "lowest_mixture_of_other_formulas": [{"formula": "Cs2AcCl5", "space_group": "Pnma", "share_of_atoms": 0.8, "formation_energy_eV_per_atom": -2.678, "structure_is_by_analogy": true}, {"formula": "AgCl", "space_group": "Fm-3m", "share_of_atoms": 0.2, "formation_energy_eV_per_atom": -0.673, "structure_is_from": "the Materials Project"}], "energy_above_that_mixture_meV_per_atom": 62}, "structure": {"cell": {"a": 11.05}, "sites": [["Cs", "8c", 0.25, 0.25, 0.25], ["Ag", "4a", 0, 0, 0], ["Ac", "4b", 0.5, 0.5, 0.5], ["Cl", "24e", 0.2434, 0, 0]], "relaxed_in": "r²SCAN+rVV10", "before_relaxation": {"source": "a guess, made by putting other elements into another crystal's structure, and relaxing or resizing it with learned potentials", "space_group": "Fm-3m", "cell": {"a": 11.071}, "sites": [["Cs", "8c", 0.25, 0.25, 0.25], ["Ag", "4a", 0, 0, 0], ["Ac", "4b", 0.5, 0.5, 0.5], ["Cl", "24e", 0.2435, 0, 0]]}}, "notes_on_the_results": {"notes": ["Through its 6 Cl, Ag shares corners with 6 Ac. Through its 6 Cl, Ac shares corners with 6 Ag. That count leaves out Cs.", "The relaxed crystal is itself among the listed phases, one built by analogy with a form of Cs₂AgNdCl₆.", "No moments survive from a start with parallel spins.", "The band gap is indirect, from L to Γ. The least direct gap lies at a point near k = (0.15, 0, 0). Here k is in the reciprocal axes of the conventional cell."]}, "run_times": {"relaxation_and_ground_state": ["The learned potential PET-MAD, first guess at the structure, which DFT may not use (10 atoms): 8 s on 4 vCPUs (Intel Xeon).", "r²SCAN+rVV10 single point, 3 runs (10 atoms): from 23 s (5×5×5 k-mesh) to 25 s (16 k-points) on 4 vCPUs, summing to 72 s.", "r²SCAN+rVV10 relaxation (10 atoms, 3×3×3 k-mesh, 5 steps): 41 s on 4 vCPUs (AMD EPYC).", "r²SCAN+rVV10 single point with band energies, 3 runs (10 atoms, 3×3×3 k-mesh): from 24 s (bands at 21 k-points) to 26 s (bands at 5 k-points) on 4 vCPUs (Intel Xeon), summing to 76 s.", "r²SCAN+rVV10+SOC single point with band energies (10 atoms, 16 k-points, bands at 9 k-points): 56 s on 16 vCPUs (Intel Xeon).", "Together these used 28 vCPU-minutes."]}}